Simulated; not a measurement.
{"material": "amorphous SiO₂/largely crystalline HfO₂ with an oxide layer of 50% Ba and 50% Nd", "family": "dipole layers between amorphous silica and largely crystalline hafnia", "design": {"dopant": "Ba", "codopant": "Nd", "share": 50}, "added_cations_1e14_per_cm2": {"Ba": 3.63, "Nd": 3.63}, "method": "Learned potentials made this structure. NEP89 quenched the two films, and PET-MAD relaxed them, and then, with every mass set to 25 u, melted the middle of the stack at 5000 K, held it at 3200 K for 4.5 ps, cooled it to 1400 K in 9 ps and then to 100 K, and relaxed it. r²SCAN in our DFT code at 500 eV (PAW, Γ point, dipole correction) then relaxed it for up to 12 steps, towards 0.12 eV/Å. Atoms tagged 0 stayed where the potentials put them, and those tagged 2 moved as one body. The undoped stacks' and crystalline oxides' values were calculated beforehand in our DFT code, with the same PAW files. A threshold shift is the vacuum step of a blank, which is the same stack with a layer of HfO₂, less this stack's. The learned potential is poor for open 4f shells, so it melted La in place of Nd, and only the DFT relaxation tells the two apart. There Nd is trivalent, with its 4f electrons held in the core, so their levels are left out of the gap.", "check_against_measurements": "This method missed its check: for six elements, differences between mean shifts were 0.32 V off, where 0.25 was allowed and predicting no change gives 0.44. That supports a large change's direction, and not its size. The other quantities are unchecked. No measured shift was compared for Ba. No measured shift was compared for Nd.", "limits": "There is no silicon channel, gate metal or fixed charge, and the layer was put at the interface by hand. The potentials have no explicit long-range electrostatics. PET-MAD's energies favour large dipoles more than r²SCAN's do, so it probably exaggerates differences between layers. The slab's free faces can set its gap. The melt's height is fixed by an assumed volume for each oxide, which the added thickness mostly repeats.", "note": "This is one small glass. Its step scatters from glass to glass by 0.6 to 1.2 V, depending on the layer, so only the mean of many is a prediction. A state's shares are as our DFT code divides it among the atoms, and another division would give other shares.", "caution": "Some of these results are doubtful; see the notes after them.", "zero_of_the_shifts": "The blank only adds HfO₂ to HfO₂, which should shift nothing, yet its vacuum step lies 0.26 ± 0.05 V from that of the stack with no layer, for an unknown cause. So the zero of these shifts is unsure by about that much, and those from the blank were mostly more negative than the measured ones.", "threshold_shift_of_all_cells_V": {"mean": -1.04, "standard_error": 0.076, "cells": 128, "mean_from_the_stack_with_no_layer": -0.775}, "r2SCAN": {"vacuum_step_hafnia_less_silica_eV": 1.265, "slab_gap_eV": 3.2, "highest_filled_state_shares": {"O": 0.93, "Si": 0.0, "Hf": 0.07, "Nd": 0.0, "Ba": 0.0}, "lowest_empty_state_shares": {"O": 0.66, "Si": 0.21, "Hf": 0.01, "Nd": 0.03, "Ba": 0.1}, "threshold_shift_V": -1.719, "largest_force_left_eV_per_angstrom": 0.089, "dopants": {"Ba": {"effective_coordination_number": 4.7, "oxygen_bond_angstrom": 2.63, "share_of_its_oxygens_on_Si": 0.76, "share_of_its_oxygens_on_Hf": 0.29}, "Nd": {"effective_coordination_number": 5.73, "oxygen_bond_angstrom": 2.399, "share_of_its_oxygens_on_Si": 0.41, "share_of_its_oxygens_on_Hf": 0.68}}, "Si_O_Si_bridges": 41, "oxygens_on_one_Si": 14, "O_O_bonds": 0}, "structure_from_the_learned_potentials": {"cell_angstrom": [10.5, 10.5, 30.0], "elements": "O O Si Si Si O O O Si O O Si O O Si O Si O Si Si O O O O O Si O Si O O O O Si O Si Si O O Si O O O O Si O O O O O O Si O O Si O O O O O O Si O Si O Si Si O O O Si Si O O O O O O O Hf O O Hf O Hf O Hf Hf O Hf O Hf Hf O O Hf O O O Hf O O O O O O Hf O O Hf O O Hf O O Hf O Hf O Hf O Hf Hf Hf O Hf O Hf O O O Hf O O O O O O O O O Hf O O Hf O Nd O Nd O O O O O Ba Nd Ba Nd Ba O Ba O O", "tags": "111000111001100110111010000111100000001000100111101011110011111010111000221111211121221112211211222122211221112111112111122122111212121122111112111111111111111111", "positions_angstrom": [[4.243, 9.51, 10.752], [10.469, 1.28, 9.561], [0.89, 6.966, 10.959], [5.177, 0.056, 7.003], [10.236, 8.836, 7.389], [8.065, 0.122, 8.702], [2.031, 1.216, 14.581], [4.395, 0.255, 15.062], [0.983, 4.229, 12.664], [1.141, 4.42, 7.782], [4.697, 5.555, 5.822], [3.608, 2.858, 11.528], [8.135, 8.666, 12.967], [2.021, 5.082, 5.418], [1.091, 3.98, 6.216], [2.193, 7.893, 11.358], [2.814, 9.413, 11.483], [6.965, 6.523, 6.966], [9.452, 10.472, 9.632], [4.792, 4.846, 9.623], [1.045, 6.388, 9.465], [5.476, 10.496, 8.566], [7.976, 6.628, 9.39], [4.266, 1.364, 6.604], [8.49, 2.088, 6.973], [3.159, 6.142, 5.948], [2.283, 10.496, 5.632], [5.671, 9.977, 10.077], [4.313, 1.914, 12.586], [2.556, 2.283, 10.4], [5.388, 6.231, 10.182], [9.384, 10.019, 6.593], [2.674, 8.983, 6.146], [4.204, 9.258, 6.724], [2.622, 1.268, 6.616], [8.585, 3.684, 6.629], [8.774, 4.814, 7.81], [2.877, 6.382, 7.535], [1.629, 1.155, 9.703], [6.706, 0.15, 6.397], [2.934, 7.616, 5.264], [1.292, 8.655, 6.978], [3.081, 9.64, 13.083], [8.154, 0.487, 7.124], [1.854, 2.555, 6.038], [9.153, 10.222, 11.192], [3.179, 4.862, 9.553], [0.931, 5.757, 12.026], [4.906, 3.634, 10.724], [9.471, 7.399, 7.196], [7.477, 7.199, 13.398], [7.084, 4.106, 6.039], [0.799, 4.499, 14.282], [2.845, 10.359, 14.608], [10.41, 3.226, 12.092], [6.546, 8.597, 10.218], [10.009, 3.853, 5.783], [5.543, 4.683, 8.186], [6.203, 7.441, 14.317], [10.011, 7.744, 11.241], [9.587, 8.989, 12.234], [7.211, 6.529, 11.912], [8.332, 10.078, 16.836], [2.164, 1.002, 8.176], [6.789, 7.027, 10.425], [2.068, 5.464, 8.599], [2.625, 3.88, 12.427], [1.789, 10.366, 10.684], [8.687, 3.5, 15.549], [8.352, 6.4, 7.828], [6.032, 5.204, 6.712], [10.206, 9.215, 8.969], [9.39, 3.332, 23.091], [1.884, 10.192, 22.472], [2.211, 1.689, 20.864], [5.796, 2.269, 16.232], [2.007, 10.015, 19.132], [9.705, 10.36, 19.236], [3.326, 8.593, 22.921], [7.681, 8.931, 21.084], [7.754, 4.424, 21.052], [9.647, 5.31, 15.49], [9.968, 8.676, 24.736], [5.952, 3.635, 21.841], [1.914, 1.597, 24.397], [3.095, 1.556, 22.734], [8.933, 8.401, 19.641], [5.078, 5.734, 21.789], [7.089, 3.723, 16.759], [4.144, 3.374, 22.887], [8.701, 1.413, 22.887], [0.752, 10.494, 20.699], [7.594, 3.345, 18.6], [6.825, 4.748, 23.632], [6.028, 0.022, 21.828], [0.472, 6.703, 16.044], [9.781, 7.026, 22.85], [7.227, 7.739, 24.662], [5.952, 6.612, 23.711], [4.329, 0.688, 18.298], [9.895, 10.167, 22.596], [1.519, 3.548, 22.598], [1.995, 8.644, 24.551], [6.811, 2.191, 22.876], [6.337, 0.608, 10.958], [0.641, 6.919, 24.311], [1.738, 6.808, 22.612], [4.785, 1.563, 21.241], [6.05, 7.42, 20.753], [2.428, 5.124, 20.744], [1.907, 5.023, 24.62], [3.802, 2.069, 19.568], [9.787, 10.42, 16.319], [7.585, 1.6, 13.285], [5.547, 0.321, 16.77], [5.556, 5.076, 16.742], [8.734, 5.236, 22.852], [4.995, 7.091, 19.046], [0.99, 3.487, 20.486], [8.389, 5.503, 17.15], [1.282, 6.866, 20.485], [3.038, 5.169, 22.912], [0.526, 3.381, 24.292], [7.577, 6.801, 19.492], [8.397, 8.535, 23.257], [9.91, 1.416, 24.579], [3.761, 8.908, 19.03], [10.279, 5.16, 20.967], [10.144, 6.784, 19.054], [7.394, 10.329, 23.255], [8.692, 1.702, 19.362], [9.931, 5.206, 24.632], [5.328, 9.405, 20.187], [5.411, 8.384, 22.474], [7.442, 6.829, 22.276], [4.842, 8.917, 17.221], [3.956, 6.759, 23.972], [4.322, 0.016, 23.159], [0.172, 8.547, 20.743], [10.153, 1.772, 21.003], [8.802, 5.072, 19.37], [7.566, 0.683, 17.793], [4.991, 3.654, 19.804], [0.702, 10.266, 24.185], [3.035, 8.152, 20.961], [6.158, 0.084, 13.233], [8.582, 6.283, 14.169], [6.467, 7.263, 16.783], [2.26, 9.213, 15.583], [0.215, 9.313, 13.27], [7.549, 1.14, 20.782], [2.349, 3.298, 18.849], [7.122, 9.85, 15.746], [7.866, 2.796, 11.258], [0.712, 8.649, 17.26], [3.693, 3.012, 14.882], [3.775, 5.258, 18.625], [9.995, 1.47, 14.232], [2.308, 7.269, 18.668], [2.031, 7.203, 14.096], [8.446, 8.625, 17.615], [10.033, 3.4, 19.052]]}, "structure_after_r2SCAN": {"cell_angstrom": [10.5, 10.5, 30.0], "elements": "O O Si Si Si O O O Si O O Si O O Si O Si O Si Si O O O O O Si O Si O O O O Si O Si Si O O Si O O O O Si O O O O O O Si O O Si O O O O O O Si O Si O Si Si O O O Si Si O O O O O O O Hf O O Hf O Hf O Hf Hf O Hf O Hf Hf O O Hf O O O Hf O O O O O O Hf O O Hf O O Hf O O Hf O Hf O Hf O Hf Hf Hf O Hf O Hf O O O Hf O O O O O O O O O Hf O O Hf O Nd O Nd O O O O O Ba Nd Ba Nd Ba O Ba O O", "tags": "111000111001100110111010000111100000001000100111101011110011111010111000221111211121221112211211222122211221112111112111122122111212121122111112111111111111111111", "positions_angstrom": [[4.247, 9.531, 10.691], [10.486, 1.303, 9.528], [0.934, 7.009, 10.966], [5.177, 0.056, 7.003], [10.236, 8.836, 7.389], [8.065, 0.122, 8.702], [2.151, 1.253, 14.548], [4.557, 0.349, 14.949], [1.098, 4.276, 12.622], [1.141, 4.42, 7.782], [4.697, 5.555, 5.822], [3.679, 2.854, 11.505], [8.154, 8.738, 12.917], [2.021, 5.082, 5.418], [1.091, 3.98, 6.216], [2.242, 7.933, 11.328], [2.846, 9.45, 11.465], [6.965, 6.523, 6.966], [9.469, 10.492, 9.62], [4.802, 4.861, 9.623], [1.064, 6.402, 9.467], [5.476, 10.496, 8.566], [7.978, 6.626, 9.386], [4.266, 1.364, 6.604], [8.49, 2.088, 6.973], [3.159, 6.142, 5.948], [2.283, 10.496, 5.632], [5.692, 9.993, 10.082], [4.397, 1.92, 12.558], [2.614, 2.285, 10.376], [5.398, 6.247, 10.166], [9.384, 10.019, 6.593], [2.674, 8.983, 6.146], [4.204, 9.258, 6.724], [2.622, 1.268, 6.616], [8.585, 3.684, 6.629], [8.774, 4.814, 7.81], [2.877, 6.382, 7.535], [1.644, 1.178, 9.71], [6.706, 0.15, 6.397], [2.934, 7.616, 5.264], [1.292, 8.655, 6.978], [3.167, 9.683, 13.042], [8.154, 0.487, 7.124], [1.854, 2.555, 6.038], [9.193, 10.259, 11.175], [3.192, 4.86, 9.534], [1.041, 5.816, 12.036], [4.953, 3.633, 10.682], [9.471, 7.399, 7.196], [7.576, 7.247, 13.39], [7.084, 4.106, 6.039], [0.954, 4.498, 14.243], [2.999, 10.416, 14.567], [10.533, 3.296, 11.996], [6.559, 8.61, 10.173], [10.009, 3.853, 5.783], [5.543, 4.683, 8.186], [6.374, 7.414, 14.408], [10.046, 7.772, 11.238], [9.633, 9.034, 12.224], [7.194, 6.585, 11.917], [8.51, 10.211, 16.646], [2.164, 1.002, 8.176], [6.794, 7.051, 10.425], [2.068, 5.464, 8.599], [2.731, 3.914, 12.375], [1.792, 10.391, 10.682], [8.8, 3.626, 15.421], [8.352, 6.4, 7.828], [6.032, 5.204, 6.712], [10.206, 9.215, 8.969], [9.581, 3.515, 22.895], [2.075, 10.376, 22.276], [2.41, 1.871, 20.647], [5.911, 2.434, 16.089], [2.142, 10.129, 18.91], [9.879, 10.504, 19.06], [3.518, 8.776, 22.724], [7.852, 9.114, 20.895], [7.951, 4.604, 20.85], [9.793, 5.419, 15.378], [10.159, 8.86, 24.539], [6.143, 3.82, 21.664], [2.106, 1.781, 24.201], [3.286, 1.74, 22.538], [9.113, 8.58, 19.481], [5.266, 5.927, 21.6], [7.197, 3.881, 16.616], [4.335, 3.558, 22.691], [8.892, 1.597, 22.69], [0.947, 10.656, 20.501], [7.778, 3.486, 18.42], [7.016, 4.932, 23.435], [6.214, 0.198, 21.64], [0.622, 6.815, 15.888], [9.972, 7.21, 22.654], [7.418, 7.923, 24.466], [6.143, 6.796, 23.514], [4.478, 0.85, 18.128], [10.086, 10.351, 22.4], [1.71, 3.732, 22.401], [2.186, 8.828, 24.355], [7.01, 2.375, 22.67], [6.383, 0.617, 10.945], [0.832, 7.102, 24.114], [1.929, 6.992, 22.416], [4.98, 1.745, 21.047], [6.223, 7.594, 20.576], [2.621, 5.306, 20.538], [2.098, 5.207, 24.424], [4.01, 2.266, 19.381], [9.994, 10.533, 16.195], [7.7, 1.793, 13.2], [5.753, 0.476, 16.654], [5.636, 5.225, 16.696], [8.925, 5.42, 22.656], [5.184, 7.261, 18.862], [1.184, 3.664, 20.281], [8.508, 5.667, 16.977], [1.47, 7.045, 20.289], [3.229, 5.352, 22.715], [0.718, 3.564, 24.095], [7.749, 6.977, 19.285], [8.588, 8.719, 23.061], [10.101, 1.599, 24.383], [3.94, 9.08, 18.838], [10.474, 5.347, 20.756], [10.332, 6.982, 18.848], [7.585, 10.513, 23.059], [8.889, 1.866, 19.174], [10.122, 5.39, 24.436], [5.501, 9.584, 19.993], [5.602, 8.568, 22.277], [7.633, 7.014, 22.076], [5.102, 9.094, 17.084], [4.147, 6.943, 23.776], [4.513, 0.2, 22.962], [0.353, 8.711, 20.577], [10.355, 1.956, 20.779], [8.984, 5.24, 19.19], [7.747, 0.817, 17.616], [5.186, 3.854, 19.63], [0.893, 10.449, 23.989], [3.224, 8.334, 20.759], [6.296, 0.237, 13.224], [8.796, 6.359, 13.987], [6.63, 7.358, 16.842], [2.47, 9.248, 15.546], [0.277, 9.387, 13.227], [7.748, 1.3, 20.579], [2.562, 3.483, 18.626], [7.33, 10.076, 15.51], [7.957, 2.894, 11.18], [0.854, 8.758, 17.142], [3.729, 3.101, 14.881], [3.953, 5.425, 18.499], [10.117, 1.575, 14.154], [2.501, 7.42, 18.461], [2.295, 7.199, 14.086], [8.588, 8.765, 17.432], [10.236, 3.593, 18.835]]}, "notes_on_the_results": {"known_limit": "Where our DFT code holds a lanthanide's 4f shell in the core, it uses pslibrary's PAW files with an added f projector. That projector was set by agreement with VASP, so a repeat in VASP isn't wholly independent. "}, "run_times": ["melt and quench of 2 cells with the learned potential PET-MAD, 64 runs (162 atoms): 2,136 to 4,537 s each on 4 vCPUs (AMD EPYC, Intel Xeon).", "r²SCAN relaxation in our DFT code, 128 runs (162 atoms): 134 to 1,223 s each on 16 vCPUs (AMD EPYC, Intel Xeon).", "HSE06 single point in our DFT code, 4 runs (162 atoms): 414 to 756 s each on 16 vCPUs (AMD EPYC, Intel Xeon)."]}